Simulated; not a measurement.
{"formula": "KNaBeF4", "space_group": "P2_1/m", "property": "Bader charges", "method": {"name": "r²SCAN, with Bader's analysis of the density", "program": "our DFT code", "known_error": "In our tests on over 100 crystals, our DFT code's and VASP's mean charges of an element differed by 0.01 e in the median, and by about 0.3 e at most, in perchlorates, where our DFT code's match a calculation with all the electrons."}, "notes": ["A Bader charge is not an oxidation state: in a salt it's usually smaller, and in an alloy it also counts how the atoms share the space.", "Our own script averages the atoms' charges, and gives any maximum of the density on a bond between two like atoms of a non-metal or metalloid to those atoms.", "The remaining notes are on the crystal's structure and ground state.", "The gap of a halide in r²SCAN is typically 25 to 35% too narrow, by our tests."], "structure": {"cell": {"a": 4.829, "b": 5.434, "c": 7.073, "beta": 105.82}, "sites": [["K", "2e", 0.206, 0.25, 0.1025], ["Na", "2e", 0.8206, 0.25, 0.5078], ["Be", "2e", 0.3833, 0.25, 0.7062], ["F", "2e", 0.3332, 0.25, 0.4789], ["F", "2e", 0.7056, 0.25, 0.8097], ["F", "4f", 0.2309, 0.0178, 0.7545]], "relaxed_in": "r²SCAN", "starting_structure": "a calculated one from the Alexandria database"}, "values": {"mean_charges_e": {"K": 0.91, "Na": 0.91, "Be": 1.77, "F": -0.9}, "mean_basin_volumes_Å3": {"K": 18.4, "Na": 8.2, "Be": 1.3, "F": 15.4}}, "ground_state": {"method": "r²SCAN", "program": "our DFT code", "energy_above_hull_meV_per_atom": 20, "magnetic_order": "none"}, "run_times": {"this_property": ["Our DFT code, r²SCAN single point with Bader charges (14 atoms, 216 k-points): 22 s on 4 vCPUs (Intel Xeon)."]}}